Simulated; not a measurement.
{"formula": "Rb4SnGeSe6", "space_group": "P1", "property": "band gap", "method": {"name": "HSE06, without phonons or spin–orbit coupling, but for the values that name the coupling", "program": "dft", "known_error": "In our tests on 150 semiconductors to which it gave 1 to 4 eV, HSE06 missed the measured gap by 0.3 eV on average, and was up to about 1 eV too narrow in ionic ones."}, "notes": ["HSE06's band edges were sought on its k-mesh, at points where the ground state's bands lie at or near their edges, and where its own levels pointed to a narrower gap. So a place that symmetry doesn't fix is usually taken from those bands, and is only rough.", "The change that spin–orbit coupling makes to the gap is from HSE06 made self-consistent with it.", "Coordinates of k are in the reciprocal axes of the conventional cell."], "values": {"band_gap_eV": 2.75, "gap_type": "indirect", "valence_top_at": "near k = (0, 0.33, 0.33)", "conduction_bottom_at": "zone-boundary point k = (0, 0.5, 0)", "least_direct_gap_eV": 2.8, "least_direct_gap_at": "zone-boundary point k = (0, 0.5, 0)", "band_gap_with_spin_orbit_eV": 2.7, "least_direct_gap_with_spin_orbit_eV": 2.77}, "structure": {"cell": {"a": 7.112, "b": 7.728, "c": 8.898, "alpha": 73.6, "beta": 70.81, "gamma": 65.87}, "sites": [["Rb", "1a", 0, 0, 0], ["Rb", "1a", 0.1789, 0.3972, 0.2557], ["Rb", "1a", 0.4342, 0.745, 0.4446], ["Rb", "1a", 0.7364, 0.6592, 0.8147], ["Sn", "1a", 0.7192, 0.1441, 0.4416], ["Ge", "1a", 0.4486, 0.2613, 0.819], ["Se", "1a", 0.25, 0.5758, 0.8504], ["Se", "1a", 0.3448, 0.1653, 0.6249], ["Se", "1a", 0.4667, 0.0232, 0.0443], ["Se", "1a", 0.7047, 0.398, 0.1997], ["Se", "1a", 0.803, 0.2496, 0.6587], ["Se", "1a", 0.9297, 0.8066, 0.4078]], "relaxed_in": "r²SCAN+rVV10", "starting_structure": "a calculated one from the Open Quantum Materials Database"}, "ground_state": {"method": "r²SCAN+rVV10", "program": "dft", "energy_above_hull_meV_per_atom": 2, "band_gap_eV": 2.13, "band_gap_with_spin_orbit_eV": 2.11, "magnetic_order": "none"}, "run_times": {"this_property": ["HSE06 single point with band energies (12 atoms, 36 k-points, bands at 7 k-points): 44 s on 32 vCPUs (Intel Xeon).", "HSE06 single point with band energies (12 atoms, 12 k-points, bands at 2 k-points): 21 s on 16 vCPUs (Intel Xeon).", "HSE06+SOC single point with band energies (12 atoms, 12 k-points, bands at 2 k-points): 2.6 min on 32 vCPUs (Intel Xeon).", "Together these used 1.9 vCPU-hours."]}}